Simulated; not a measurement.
{"formula": "MgPd5Se", "space_group": "P4/mmm", "property": "band gap", "method": {"name": "HSE06, without phonons or spin–orbit coupling", "program": "dft", "known_error": "In our tests HSE06 closed several narrow gaps, of up to 0.3 eV, and an optical one of 0.75 eV. A zero can also be false where the real crystal has a lower symmetry."}, "notes": ["The calculation keeps the crystal's symmetry, so it could miss a gap that needs orbitals or charges to order, or atoms to pair."], "structure": {"cell": {"a": 3.991, "c": 7.02}, "sites": [["Mg", "1a", 0, 0, 0], ["Pd", "1c", 0.5, 0.5, 0], ["Pd", "4i", 0, 0.5, 0.2772], ["Se", "1d", 0.5, 0.5, 0.5]], "relaxed_in": "r²SCAN", "starting_structure": "a calculated one, made by putting other elements into a structure from the Materials Project or the Crystallography Open Database and relaxing it with the learned potential PET-OMat"}, "values": {"band_gap_eV": 0.0}, "ground_state": {"method": "r²SCAN", "program": "dft", "energy_above_hull_meV_per_atom": 0, "band_gap_eV": 0.0, "magnetic_order": "none"}, "run_times": {"this_property": ["HSE06 single point with band energies (7 atoms, 128 k-points, bands at 7 k-points): 87 s on 16 vCPUs (AMD EPYC).", "HSE06 single point (7 atoms, 128 k-points): 25 s on 16 vCPUs (AMD EPYC).", "Together these used 30 vCPU-minutes."]}}